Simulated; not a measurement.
{"formula": "Sc5Nb2C5", "space_group": "C2/m", "property": "Bader charges", "method": {"name": "r²SCAN, with Bader's analysis of the density", "program": "our DFT code", "known_error": "In our tests on over 100 crystals, our DFT code's and VASP's mean charges of an element differed by 0.01 e in the median, and by about 0.3 e at most, in perchlorates, where our DFT code's match a calculation with all the electrons."}, "notes": ["Sites are numbered by element in the order of the structure's list, and are given only where an element's atoms differ by 0.05 e or more.", "A Bader charge is not an oxidation state: in a salt it's usually smaller, and in an alloy it also counts how the atoms share the space.", "Our own script averages the atoms' charges, and gives any maximum of the density on a bond between two like atoms of a non-metal or metalloid to those atoms.", "Electrons between the atoms, as in an electride, count as an atom's unless the density has a maximum there."], "caution": "The crystal's structure or ground state is in some doubt; see the notes after the results.", "structure": {"cell": {"a": 10.68, "b": 3.283, "c": 9.709, "beta": 107.11}, "sites": [["Sc", "2a", 0, 0, 0], ["Sc", "4i", 0.1562, 0, 0.5591], ["Sc", "4i", 0.2367, 0, 0.8623], ["Nb", "4i", 0.4713, 0, 0.7111], ["C", "2d", 0, 0.5, 0.5], ["C", "4i", 0.1651, 0, 0.3019], ["C", "4i", 0.3862, 0, 0.0816]], "relaxed_in": "r²SCAN", "starting_structure": "a calculated one from the Alexandria database"}, "values": {"mean_charges_e": {"Sc": 1.57, "Nb": 1.34, "C": -2.11}, "charges_of_unlike_sites_e": {"Sc1": 1.66, "Sc2": 1.53, "Sc3": 1.57, "C1": -2.11, "C2": -2.06, "C3": -2.15}, "mean_basin_volumes_Å3": {"Sc": 10.4, "Nb": 14.8, "C": 16.2}}, "ground_state": {"method": "r²SCAN", "program": "our DFT code", "energy_above_hull_meV_per_atom": 120, "magnetic_order": "ferromagnetic", "kind_of_order_is_decided_in_this_method": false}, "notes_on_the_results": {"notes": ["The remaining notes are on the crystal's structure and ground state.", "The magnetic order is undecided, since a rougher run with opposed spins, which are slight within the atomic spheres, ended near or below parallel spins and wasn't followed up. DFT often gives a metal weak moments that the real one lacks, so this one's may not be real."]}, "run_times": {"this_property": ["Our DFT code, r²SCAN single point with Bader charges (12 atoms, 576 k-points, spin-polarised): 49 s on 16 vCPUs (Intel Xeon)."]}}